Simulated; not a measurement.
{"formula": "Fe3Al", "space_group": "I4/mmm", "property": "optical response and colour of a metal", "method": {"name": "r²SCAN", "program": "dft", "known_error": "In our tests on 21 metals, its reflectance near 633 nm missed the measured one by 4 percentage points in the median, but by 19 to 28 in copper, TiN and AuAl₂, and in an earlier test by 38 in VN."}, "notes": ["The spectrum is that of independent particles, without local fields or spin–orbit coupling. The free electrons' damping isn't calculated, but taken as 0.1 eV. The transitions between bands are smeared by 0.1 eV, and their lifetimes, which would smooth peaks and dips, are left out.", "A reflectance is a flat surface's at normal incidence, and the colour is that of its mirror reflection in daylight. They and ε are means over polarisations. The film is free-standing and has that mean ε, and the sunlight is AM1.5G. The sphere is far smaller than the wavelength, and a value for a range is a mean over photon energy.", "These are the figures of the magnetic order that is given, and can change much with that order. The plasma energy and colour can be far off if the moments are false.", "The lowest plasmon is taken as the first energy at which ε₁ rises through zero with an ε₂ under 2, or under 5 if that zero is sharp. The strongest peak of energy loss can lie far higher. Over 8 eV ε₁ often grazes zero, so the plasmon can be many eV wide, and another zero could have counted. Its energy hasn't been tested against measurement.", "The remaining notes are on the crystal's structure and ground state.", "r²SCAN puts the magnetic metals Cr, Fe and Co too low in energy beside many of their compounds, so one that has been made can seem unstable, most of all where that element is among its competing phases.", "r²SCAN can give a metal moments that are too large, or that the real one lacks, and can choose the wrong order."], "caution": "The crystal's structure or ground state is in some doubt; see the notes after the results.", "values": {"unscreened_plasma_energy_of_free_electrons_eV": 5.77, "polarisation_of_plasmon_and_onset": "none, as they are those of the mean ε", "lowest_plasmon_eV": 18.57, "interband_onset_eV": null, "reflectance_percent": {"450 nm": 52, "550 nm": 53, "633 nm": 57, "650 nm": 57}, "permittivity_at_633_nm": {"ε1": -4.0, "ε2": 18}, "interband_ε2": {"0.5 eV": 53, "0.75 eV": 25, "1 eV": 20, "1.25 eV": 22, "1.5 eV": 19, "2 eV": 17, "3 eV": 14, "5 eV": 5.8}, "plasmonic_quality_−ε1/ε2_at_633_nm": 0.22, "colour_CIELAB": {"L*": 78, "a*": 2, "b*": 2, "C*": 3}, "sunlight_absorbed_by_an_opaque_piece_percent": 38, "daylight_through_a_10_nm_film_percent": 26, "width_of_hyperbolic_range_eV": 0.0, "absorption_of_a_small_sphere_in_water_um2_per_um3": {"400 to 700 nm": 17, "700 to 1350 nm": 6.1}, "mean_interband_ε2_from_800_to_2500_nm": 24}, "structure": {"cell": {"a": 3.861, "c": 13.059}, "sites": [["Fe", "4c", 0, 0.5, 0], ["Fe", "4d", 0, 0.5, 0.25], ["Fe", "4e", 0, 0, 0.1265], ["Al", "4e", 0, 0, 0.3725]], "relaxed_in": "r²SCAN", "starting_structure": "a calculated one from the Alexandria database"}, "ground_state": {"method": "r²SCAN", "program": "dft", "energy_above_hull_meV_per_atom": 30, "magnetic_order": "ferromagnetic"}, "notes_on_the_results": {"notes": ["The free electrons' plasma energy is 5.77 eV (5.7 across c and 5.8 along c). The mean ε₁ first rises through zero at 5.43 eV, but with an ε₂ of 5.7 that is too damped to count as a plasmon. The lowest zero that is sharp, or has little loss, is the plasmon at 18.57 eV.", "The mean ε₂ of the transitions between bands is already over 1 at 0.3 eV, the lowest energy that is looked at, so no onset is given. A clear window, in which it stays under 1 just above the plasmon, is looked for only where the plasmon lies under 5 eV.", "At 633 nm, depending on the polarisation, it reflects 58% across c and 54% along c, a contrast of 4 points.", "The absorption of a small sphere of it in water has no strong, clear peak between 0.5 and 5 eV, but rises to 78 μm² per μm³ by 5 eV. The sphere's plasmon needs ε₁ near −3.5 and a small ε₂.", "From 5.30 eV to 5.89 eV, ε₁ is negative for one polarisation and positive for another, and that is the widest of several such stretches. But to count as hyperbolic it has to be larger in size than ε₂ in both, and no such range is 0.05 eV wide. Within that stretch it comes nearest at 5.72 eV, where ε is −0.23 + 5.6i across c and 0.54 + 6.6i along c.", "The remaining notes are on the crystal's structure and ground state.", "The crystal lies 30 meV per atom above another structure of this formula, one from our own calculations in space group R-3m."]}, "run_times": {"this_property": ["r²SCAN single point with independent-particle optics (8 atoms, 972 k-points, 486-point k-mesh for the optics, 124 bands, k·p interpolation between the k-points, spin-polarised): 2.4 min on 4 vCPUs (AMD EPYC)."]}}